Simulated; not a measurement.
{"formula": "Zr2TiNiPd3As4", "space_group": "Pm", "property": "plasma frequency and Fermi velocity", "method": {"name": "r²SCAN", "program": "The DFT code and BoltzTraP2 26.3.1", "known_error": "In our tests on 28 metals, its plasma frequencies missed the measured ones by 13% in the median and were mostly too high, most of all in the magnets Fe and FeSn, at 1.7 and 2.6 times the measured."}, "notes": ["BoltzTraP2 interpolated the bands from 774 irreducible k-points. The sums over the Fermi surface are at 300 K, without spin–orbit coupling. The plasma frequency is Drude's, unscreened. All electrons are taken to have one mean free path λ, which isn't calculated. Correlations that make electrons heavier are left out."], "caution": "Some of these results are doubtful; see the notes after them.", "structure": {"cell": {"a": 6.494, "b": 3.862, "c": 7.501, "beta": 90.11}, "sites": [["Zr", "1a", 0, 0, 0], ["Zr", "1b", 0.0777, 0.5, 0.618], ["Ti", "1a", 0.5105, 0, 0.1339], ["Ni", "1a", 0.9094, 0, 0.3658], ["Pd", "1a", 0.4041, 0, 0.7446], ["Pd", "1b", 0.1669, 0.5, 0.2517], ["Pd", "1b", 0.6957, 0.5, 0.8783], ["As", "1a", 0.3163, 0, 0.4247], ["As", "1a", 0.7911, 0, 0.6682], ["As", "1b", 0.2994, 0.5, 0.9415], ["As", "1b", 0.7671, 0.5, 0.2189]], "relaxed_in": "r²SCAN", "starting_structure": "a calculated one from the Open Quantum Materials Database"}, "values": {"plasma_frequency_eV": 0.83, "rms_fermi_velocity_1e5_m_per_s": 1.86, "resistivity_times_mean_free_path_1e-16_ohm_m2": 143, "lowest_plasma_frequency_eV": 0.52, "highest_plasma_frequency_eV": 1.05, "resistivity_times_mean_free_path_along_best_axis_1e-16_ohm_m2": 85.5, "resistivity_times_mean_free_path_along_worst_axis_1e-16_ohm_m2": 315}, "ground_state": {"method": "r²SCAN", "program": "dft", "energy_above_hull_meV_per_atom": 26, "magnetic_order": "none"}, "notes_on_the_results": {"notes": ["The plasma frequency is 1.05 eV along b, 0.82 at 15° from [10−1] and 0.52 at 23° from [101], with a root mean square of 0.83. On their own k-mesh, these sums have 0.13 states per eV and atom at the Fermi level.", "The resistivity times λ is 85.5 × 10⁻¹⁶ Ω m² along b, 165 at 20° from [10−1] and 315 at 21° from the normal to the bc plane, with a harmonic mean of 143.", "In this method it has few carriers, whose number rests on a slight overlap of the bands, so these figures are only rough."]}, "run_times": {"this_property": ["r²SCAN single point with band energies, 5 runs (11 atoms, 240 k-points): from 19 s (bands at 299 k-points) to 59 s (bands at 774 k-points) on 16 vCPUs, summing to 2.6 min.", "BoltzTraP2, band interpolation and Boltzmann transport, 3 runs (11 atoms, 4 bands): from 3 s (110 irreducible k-points) to 4 s (774 irreducible k-points) on 4 vCPUs (AMD EPYC), summing to 10 s.", "Together these used 43 vCPU-minutes."]}}